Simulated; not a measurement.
{"formula": "Ba3SrTi4O12", "space_group": "I4mm", "property": "vacancy", "of": {"defect": "Ba vacancy", "site": ["Ba", "2a", 0, 0, 0], "charge": 0}, "method": {"name": "r²SCAN supercell, relaxed in a fixed cell", "program": "dft", "known_error": "In 25 pure metals the vacancy's energy was 0.3 eV from the measured one on average and up to 1.1 eV off, and five vacancies other than O's in compounds with a gap were 0.2 to 1.1 eV too low; no alloy or metallic compound was checked, and of magnetic compounds only two oxides, whose O vacancies were 0.3 and 0.9 eV too high."}, "notes": ["It is in a supercell of 80 atoms that repeats every 11.2 Å.", "In the compound the chemical potential of Ba is at most its element's, and wherever it is lower, the vacancy costs less by as much.", "Only the neutral defect was calculated, though in a crystal with a gap a charged one may cost less.", "An element's sites are numbered in the order in which the structure lists them.", "The remaining notes are on the crystal's structure and ground state.", "The gap in r²SCAN is typically 20 to 30% too narrow, by our tests."], "caution": "Some of these results are doubtful; see the notes after them.", "structure": {"cell": {"a": 7.912, "c": 8.123}, "sites": [["Ba", "2a", 0, 0, 0], ["Ba", "4b", 0, 0.5, 0.0006], ["Sr", "2a", 0, 0, 0.5089], ["Ti", "8c", 0.2492, 0.2492, 0.2591], ["O", "8c", 0.2466, 0.2466, 0.4848], ["O", "8d", 0.2476, 0, 0.7399], ["O", "8d", 0.2492, 0, 0.2408]], "relaxed_in": "r²SCAN", "starting_structure": "an ordered model of a disordered alloy, made by putting other elements into a structure from the Materials Project or the Crystallography Open Database and relaxing it with the learned potential PET-OMat"}, "values": {"formation_energy_with_its_atom_put_in_its_element_eV": 9.27, "the_same_with_no_atom_moved_eV": 10.22, "element_as": "bcc Ba (space group Im-3m)", "change_of_net_moment_muB": 1.9}, "ground_state": {"method": "r²SCAN", "program": "dft", "energy_above_hull_meV_per_atom": 6, "magnetic_order": "none"}, "notes_on_the_results": {"notes": ["Of the sites that DFT relaxed, the cheapest is Ba1.", "Relaxing moves the nearest atoms: 12 O by 0.04 Å outwards on average.", "The crystal's gap in r²SCAN is 2.24 eV, and the vacancy leaves 2.0 holes in the valence band or near it. Electrons or holes crowd the band of so small a cell, and an estimate of that, 0.24 eV, has been taken off the energy. Even so, the vacancy's energy can lie 0.5 eV from a lone one's.", "Many real oxides, nitrides and halides trap a hole on one or two anions beside a cation's vacancy, and a functional without exact exchange tends to spread it. So such a vacancy's empty levels may lie much deeper in the gap, and nothing here shows that it is a shallow acceptor.", "A learned potential (PET-OMat) gave DFT its first guesses, and found no other low minimum by pushing the atoms around this vacancy. Eight further starting structures for DFT had a new bond between two of the vacancy's anions. Those gave no clearly lower form. Also relaxed: Ba2 from its first guess, 0.03 eV higher (its largest move is Ti's 0.10 Å); Ba2 from a starting structure with bonded anions, 0.56 eV higher (its largest move is O's 1.24 Å and its shortest new contact is O–O at 1.47 Å); Ba1 from a starting structure with bonded anions, 0.58 eV higher (its largest move is O's 0.67 Å and its shortest new contact is O–O at 1.50 Å); Ba1 from a starting structure with bonded anions, 0.67 eV higher; Ba1 from a starting structure with bonded anions, 0.71 eV higher; Ba2 from a starting structure with bonded anions, 0.72 eV higher; Ba2 from a starting structure with bonded anions, 0.86 eV higher."]}, "run_times": {"this_property": ["The learned potential PET-OMat, relaxations of a supercell with a vacancy (79 atoms, 2 defect positions): 2.3 min on 16 vCPUs (AMD EPYC).", "r²SCAN relaxation in a fixed cell, 13 runs (2×2×2 k-mesh): from 20 s (79 atoms, 5 steps) to 86 s (79 atoms, 11 steps) on 16 vCPUs (AMD EPYC), summing to 11 min.", "r²SCAN single point, 24 runs (79 atoms, spin-polarised): from 25 s to 59 s (both of those: 2×2×2 k-mesh) on 16 vCPUs (AMD EPYC), summing to 18 min.", "r²SCAN single point, 2 runs (20 atoms): 7 s (32 k-points) and 15 s (4×4×4 k-mesh) on 4 vCPUs (AMD EPYC).", "Together these used 8.3 vCPU-hours.", "Its runs, timed or not, include those on the perfect crystal, but not any shared ones behind its element's energy."]}}